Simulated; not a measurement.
{"title": "Al in place of Ga, by its depth in GaN(0001)-2×2 with Ga adatoms", "sort": "surface segregation", "process": "epitaxy on GaN from the vapour, or its doping, pretreatment or contamination", "equation": "Al (deep) + Ga (shallow) → Al (shallow) + Ga (deep)", "surface": "GaN(0001)-2×2 with Ga adatoms: the face that ends in Ga, with one adatom over a second-layer atom (the T4 site) and one rest atom in each 2×2 unit. It is clean.", "series": [{"series": "surface segregation, as the dopant changes (its sublattice: cation sites; crystal: GaN; face: (0001)-2×2 with metal adatoms; cover: none)", "what_changes": "the dopant", "here": "Al"}, {"series": "surface segregation, as the crystal changes (dopant: Al; its sublattice: cation sites; face: (0001)-2×2 with metal adatoms; cover: none)", "what_changes": "the crystal", "here": "GaN"}, {"series": "surface segregation, as the face changes (dopant: Al; its sublattice: cation sites; crystal: GaN; cover: none)", "what_changes": "the face", "here": "(0001)-2×2 with metal adatoms"}, {"series": "surface segregation, as the strain changes (dopant: Al; its sublattice: cation sites; crystal: GaN; face: (0001)-2×2 with metal adatoms; cover: none)", "what_changes": "the strain", "here": "none"}], "method": {"slab": "The slab has 10 atomic layers, and was built at the bulk's r²SCAN+rVV10 lattice constants. Its lowest two layers are held, as is the underside's ending of H on three dangling bonds in four and BF₃ on the fourth. The top's reconstruction and cover were chosen, and weren't tested against others. The dopant was relaxed from the lattice's sites. No other form, such as an interstitial, was searched for. For this record DFT relaxed all but the 45 held atoms of the slab's 144 (AlGa₆₂B₃N₆₀H₉F₉), in a periodic cell of 11.01 by 11.01 Å at 120° (1.05 nm²) that is 27.5 Å high.", "dft": "Plane-wave PAW DFT in our DFT code, with a cutoff of 570 eV (around which the plane waves fade out), a 2×2 mesh of k-points shifted from Γ by 0.5 and 0.5 of a step, Gaussian smearing of 0.02 eV and a dipole correction. Structures were converged on r²SCAN+rVV10's own forces, to 0.03 eV/Å unless a doubt says otherwise, by our optimiser, in which a learned potential only chooses the next point. Each energy is then a single point with a search for lower electronic states, magnetic ones included. The values in HSE06-D3(BJ), rev-vdW-DF2, RPBE and ωB97M-V are such single points on r²SCAN+rVV10's structures, and not those methods' own minima or saddles. RPBE has no dispersion term, so can put a state that dispersion binds, as it does a large adsorbed molecule, far too high. The values on a finer k-mesh are single points on the same structures. VASP 6.6.1 repeated r²SCAN+rVV10's single points, with its own PAW datasets and a cutoff of 600 eV.", "search": "Each slab was relaxed by DFT from the built lattice, with no search for rebuilt forms, so a lower form may exist."}, "known_errors": ["This sort of step missed our check against measurements. Against 6 measured segregation enthalpies on Si(001) and Ge(001), r²SCAN+rVV10 was off by 0.29 eV on average (53% of their mean size), and too low in 4. On the same structures the error was 0.30 eV (53%) in HSE06-D3(BJ), 0.26 eV (47%) in rev-vdW-DF2, 0.28 eV (51%) in RPBE. Of 9 differences over 0.3 eV between those cases, r²SCAN+rVV10 had the right sign in 8, and was off by 0.39 eV (72%) on average. The references are all one laboratory's, from growth that may not have reached equilibrium, and no compound was checked.", "On our structures, mostly of non-metals, VASP's single points repeated 133 of r²SCAN+rVV10's barriers to 0.008 eV on average (1% of their mean size), and 159 reaction energies to 0.012 eV (1%). A finer k-mesh moved such values by under 0.01 eV on average (under 1%), and by 0.17 eV at most.", "Segregation energies can depend more on the k-mesh than that average, where the dopant gives a carrier. A dopant can also give its carrier to the surface's own states, and its energy then needn't have levelled off by the deep reference's layer.", "Energies are electronic ones, extrapolated to no smearing, with no zero-point, thermal or entropy terms and no spin–orbit coupling. They hold for this slab and coverage, and the slab's size wasn't varied for this case."], "values": [{"quantity": "segregation energy to an adatom's place", "definition": "The neutral slab's energy with the Al atom there, less that with it in the fifth atomic layer, so it's negative where the shallower site is favoured. There is one Al atom to 105 Å² of the face, so neither state is the dilute bulk's. Where a layer has several such sites, the lowest counts.", "eV": {"r²SCAN+rVV10": 2.21, "HSE06-D3(BJ)": 2.21, "rev-vdW-DF2": 2.26, "RPBE": 2.26, "r²SCAN+rVV10 on a finer k-mesh": 2.21, "r²SCAN+rVV10 in VASP": 2.29}, "agreement": "The slab's 3 methods with dispersion agree on the sign, and span 0.05 eV, or 2% of r²SCAN+rVV10's value. RPBE, without dispersion, has the same sign as r²SCAN+rVV10."}, {"quantity": "segregation energy to the top atomic layer (a site that bears an adatom)", "definition": "As for the value before, at this site.", "eV": {"r²SCAN+rVV10": 0.63, "HSE06-D3(BJ)": 0.62, "rev-vdW-DF2": 0.63, "RPBE": 0.61, "r²SCAN+rVV10 on a finer k-mesh": 0.63, "r²SCAN+rVV10 in VASP": 0.66}, "agreement": "The slab's 3 methods with dispersion agree on the sign, and span 0.01 eV, or 2% of r²SCAN+rVV10's value. RPBE, without dispersion, has the same sign as r²SCAN+rVV10."}, {"quantity": "segregation energy to the top atomic layer (a threefold site)", "definition": "As for the value before, at this site.", "eV": {"r²SCAN+rVV10": 0.34, "HSE06-D3(BJ)": 0.36, "rev-vdW-DF2": 0.37, "RPBE": 0.39, "r²SCAN+rVV10 on a finer k-mesh": 0.34, "r²SCAN+rVV10 in VASP": 0.37}, "agreement": "The slab's 3 methods with dispersion agree on the sign, and span 0.03 eV, or 9% of r²SCAN+rVV10's value. RPBE, without dispersion, has the same sign as r²SCAN+rVV10."}, {"quantity": "segregation energy to the third atomic layer", "definition": "As for the value before, at this site.", "eV": {"r²SCAN+rVV10": -0.09, "HSE06-D3(BJ)": -0.09, "rev-vdW-DF2": -0.09, "RPBE": -0.09, "r²SCAN+rVV10 on a finer k-mesh": -0.09, "r²SCAN+rVV10 in VASP": -0.09}, "agreement": "The slab's 3 methods with dispersion agree on the sign, and span 0.00 eV. RPBE, without dispersion, has the same sign as r²SCAN+rVV10."}], "states": {"about": "All of these are r²SCAN+rVV10's, unless a key names another method. An atom's number is its place in the cell, and a bonded neighbour is any atom within about 1.3 times the sum of the covalent radii, which at a saddle can be a mere contact. A slab's gap and edges are those of the whole thin slab at its k-points, surface states and underside included, so they aren't the material's own. Those points omit Γ, so they can overstate even the slab's gap, and serve only to compare states. The dipole is the whole cell's, and is positive where its positive end is on top.", "each": [{"state": "Al in an adatom's place", "formula": "AlGa₆₂B₃N₆₀H₉F₉", "forms_relaxed_by_dft": 1, "bonded_neighbours_Å": {"Al143": "Ga1 2.46, Ga4 2.46, Ga6 2.46"}, "bader_charges_e": {"Al143": 1.09}, "gap_eV": {"r²SCAN+rVV10": 1.23, "HSE06-D3(BJ)": 1.72}, "band_edges_from_the_vacuum_eV": {"r²SCAN+rVV10": {"highest_filled": -4.83, "lowest_empty": -3.6}, "HSE06-D3(BJ)": {"highest_filled": -4.94, "lowest_empty": -3.23}}, "dipole_e_Å": 1.12, "positions_Å": "Ga1 3.67 0.01 19.15; Ga4 6.41 1.59 19.15; Ga6 3.67 3.17 19.15; Al143 4.58 1.59 20.80"}, {"state": "Al in the top atomic layer (a site that bears an adatom)", "formula": "AlGa₆₂B₃N₆₀H₉F₉", "forms_relaxed_by_dft": 1, "bonded_neighbours_Å": {"Al6": "N16 1.88, N20 1.89, N17 1.89, Ga143 2.51"}, "bader_charges_e": {"Al6": 2.28}, "gap_eV": {"r²SCAN+rVV10": 1.08, "HSE06-D3(BJ)": 1.57}, "band_edges_from_the_vacuum_eV": {"r²SCAN+rVV10": {"highest_filled": -4.82, "lowest_empty": -3.74}, "HSE06-D3(BJ)": {"highest_filled": -4.91, "lowest_empty": -3.35}}, "dipole_e_Å": 1.02, "positions_Å": "Al6 3.68 3.16 18.95; N16 4.55 1.64 18.26; N17 1.87 3.20 18.38; N20 4.54 4.74 18.38; Ga143 4.53 1.69 20.80"}, {"state": "Al in the top atomic layer (a threefold site)", "formula": "AlGa₆₂B₃N₆₀H₉F₉", "forms_relaxed_by_dft": 1, "bonded_neighbours_Å": {"Al3": "N17 1.84, N13 1.84, N15 1.84"}, "bader_charges_e": {"Al3": 2.45}, "gap_eV": {"r²SCAN+rVV10": 1.18, "HSE06-D3(BJ)": 1.67}, "band_edges_from_the_vacuum_eV": {"r²SCAN+rVV10": {"highest_filled": -4.91, "lowest_empty": -3.72}, "HSE06-D3(BJ)": {"highest_filled": -5.0, "lowest_empty": -3.33}}, "dipole_e_Å": 1.05, "positions_Å": "Al3 0.92 1.59 18.65; N13 1.83 0.01 18.38; N15 -0.90 1.59 18.38; N17 1.83 3.16 18.38"}, {"state": "Al in the third atomic layer", "formula": "AlGa₆₂B₃N₆₀H₉F₉", "forms_relaxed_by_dft": 2, "bonded_neighbours_Å": {"Al28": "N16 1.82, N42 1.90, N40 1.90, N37 1.90"}, "bader_charges_e": {"Al28": 2.5}, "gap_eV": {"r²SCAN+rVV10": 1.22, "HSE06-D3(BJ)": 1.71}, "band_edges_from_the_vacuum_eV": {"r²SCAN+rVV10": {"highest_filled": -4.93, "lowest_empty": -3.71}, "HSE06-D3(BJ)": {"highest_filled": -5.02, "lowest_empty": -3.31}}, "dipole_e_Å": 1.05, "positions_Å": "N16 4.59 1.59 18.20; Al28 4.59 1.59 16.38; N37 3.69 0.04 15.75; N40 6.38 1.59 15.75; N42 3.69 3.14 15.76"}, {"state": "Al in the fifth atomic layer", "formula": "AlGa₆₂B₃N₆₀H₉F₉", "forms_relaxed_by_dft": 2, "bonded_neighbours_Å": {"Al54": "N42 1.89, N68 1.89, N65 1.89, N64 1.89"}, "bader_charges_e": {"Al54": 2.5}, "gap_eV": {"r²SCAN+rVV10": 1.2, "HSE06-D3(BJ)": 1.69}, "band_edges_from_the_vacuum_eV": {"r²SCAN+rVV10": {"highest_filled": -4.92, "lowest_empty": -3.72}, "HSE06-D3(BJ)": {"highest_filled": -5.02, "lowest_empty": -3.33}}, "dipole_e_Å": 1.05, "positions_Å": "N42 3.66 3.18 15.68; Al54 3.67 3.18 13.80; N64 4.56 1.63 13.18; N65 1.88 3.17 13.18; N68 4.57 4.72 13.18"}]}, "run_times": ["r²SCAN+rVV10 relaxation in our DFT code, with the learned potential PET-MAD choosing the steps, 7 runs (144 atoms): 166 to 212 s each on 16 vCPUs (AMD EPYC).", "r²SCAN+rVV10 single point in our DFT code, with a search for lower electronic states, 7 runs (144 atoms): 293 to 435 s each on 16 vCPUs (AMD EPYC, Intel Xeon).", "rev-vdW-DF2 single point in our DFT code, with a search for lower electronic states, 5 runs (144 atoms): 231 to 288 s each on 16 vCPUs (AMD EPYC).", "RPBE single point in our DFT code, with a search for lower electronic states, 5 runs (144 atoms): 199 to 254 s each on 16 vCPUs (AMD EPYC).", "HSE06-D3(BJ) single point in our DFT code, with a search for lower electronic states, 5 runs (144 atoms): 27 to 31 s each on one H200.", "ωB97M-V single point in our DFT code, with a search for lower electronic states, 2 runs (144 atoms): 69 to 71 s each on one H200.", "r²SCAN+rVV10 single point in our DFT code, with a search for lower electronic states, 5 runs (144 atoms): 374 to 581 s each on 32 vCPUs (AMD EPYC)."]}